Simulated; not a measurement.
{"formula": "Sc6SnS4", "space_group": "Cmcm", "property": "orbital make-up of the electronic states", "method": {"name": "r²SCAN, with Löwdin's projections of the states", "program": "our DFT code", "known_error": "In our tests on 61 crystals, our DFT code and VASP agreed within 0.05 eV on a centre and 1 point on a share nine times in ten, but another choice of orbitals often changes a share by 10 to 60% of itself, and typically moves a centre by 0.1 eV, or by 0.3 for an early metal's d and 0.7 for a metal's p."}, "notes": ["Our DFT code projects the states on free atoms' orbitals, made orthogonal by Löwdin's method, and our own script averages over energy, so counts and shares are approximate.", "A shell's centre is the mean energy of the middle 80% of its filled states, over all its element's atoms, and its marks are the means around their 10% and 90% points. Its count includes its share of the bonds, so a formally empty shell has one too.", "Energies are from the Fermi level, and states are counted down to −17 eV. A shell may have gaps between its marks, so its centre is a mean and needn't be a level. Weight in a distant band can pull a mark far out, and the centre too.", "Densities of states are of both spins, and are converged to about 5%, except beside narrow peaks and in dips. Those at the Fermi level are averaged over about 0.1 eV, so beside a steep edge they take in its tail.", "The rest of the states lies in shells that aren't named, such as most elements' outer s, or in no orbital, as between the atoms. Most metals' empty p shells aren't projected on, so their neighbours' counts and shares take in part of that weight.", "The d shell of Sc is wide enough to take in part of the neighbours' states, so its weight in the filled states and at the Fermi level can be too high.", "These states are calculated without spin–orbit coupling, which would split Sn 5p."], "structure": {"cell": {"a": 3.71, "b": 12.295, "c": 18.757}, "sites": [["Sc", "4a", 0, 0, 0], ["Sc", "4c", 0, 0.1463, 0.25], ["Sc", "8f", 0, 0.2729, 0.5842], ["Sc", "8f", 0, 0.4594, 0.1595], ["Sn", "4c", 0, 0.8299, 0.25], ["S", "8f", 0, 0.0916, 0.1219], ["S", "8f", 0, 0.3618, 0.0409]], "relaxed_in": "r²SCAN", "starting_structure": "a calculated one from the Alexandria database"}, "values": {"filled_shells": {"Sc 3d": {"electrons_per_atom": 2.0, "centre_eV": -2.83, "lower_mark_eV": null, "upper_mark_eV": -0.3}, "Sn 5s": {"electrons_per_atom": 1.4, "centre_eV": -7.9, "lower_mark_eV": -8.7, "upper_mark_eV": -5.9}, "Sn 5p": {"electrons_per_atom": 3.4, "centre_eV": -2.5, "lower_mark_eV": -4.3, "upper_mark_eV": -1.5}, "S 3p": {"electrons_per_atom": 4.7, "centre_eV": -5.66, "lower_mark_eV": -6.9, "upper_mark_eV": -4.7}}, "states_at_the_fermi_level_per_eV_per_atom": 0.53, "mean_states_per_eV_per_atom_in_ranges_from_the_fermi_level": {"−1.5 to 0 eV": 0.4, "−0.3 to 0 eV": 0.46, "0 to 0.3 eV": 0.73, "0 to 1.5 eV": 0.83}, "shares_at_the_fermi_level_percent": {"Sc 3d": 84, "Sn 5p": 5, "S 3p": 3, "the rest": 8}, "states_at_the_fermi_level_per_eV_per_atom_of_its_element": {"Sc 3d": 0.82, "Sn 5s": 0.013, "Sn 5p": 0.3, "S 3p": 0.043}}, "ground_state": {"method": "r²SCAN", "program": "our DFT code", "energy_above_hull_meV_per_atom": 12, "magnetic_order": "none"}, "notes_on_the_results": {"notes": ["Part of Sc 3d lies far down, among the s bands, which pull its lower mark down to −8.5 eV, so that isn't given as a value.", "Within 1.5 eV of the Fermi level the density of states, per eV and atom and averaged over about 0.1 eV, is highest (1.32) at the upper end of that range. Within 1.5 eV of the Fermi level it is lowest (0.22) at the lower end of that range."]}, "run_times": {"this_property": ["Our DFT code, r²SCAN single point with density of states (22 atoms, 300 k-points, 1,444-point k-mesh for the density of states): 99 s on 16 vCPUs (AMD EPYC)."]}}